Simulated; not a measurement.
{"formula": "K3Gd(C2O4)3·3H2O", "space_group": "P-1", "property": "orbital make-up of the electronic states", "method": {"name": "r²SCAN+rVV10, with Löwdin's projections of the states", "program": "our DFT code", "known_error": "In our tests on 61 crystals, our DFT code and VASP agreed within 0.05 eV on a centre and 1 point on a share nine times in ten, but another choice of orbitals often changes a share by 10 to 60% of itself, and typically moves a centre by 0.1 eV, or by 0.3 for an early metal's d and 0.7 for a metal's p."}, "notes": ["Our DFT code projects the states on free atoms' orbitals, made orthogonal by Löwdin's method, and our own script averages over energy, so counts and shares are approximate.", "A shell's centre is the mean energy of the middle 80% of its filled states, over all its element's atoms, and its marks are the means around their 10% and 90% points. Its count includes its share of the bonds, so a formally empty shell has one too.", "r²SCAN puts Gd's filled 4f states about 3 eV too high, and its empty ones too low.", "Energies are from the valence-band top, and states are counted down to −12 eV, or −17 for K 3p. A shell may have gaps between its marks, so its centre is a mean and needn't be a level. Weight in a distant band can pull a mark far out, and the centre too.", "The shares of the highest filled and the lowest empty state are means over any states that are degenerate with them. Those within 0.3 eV can differ, since a flatter band nearby can outweigh that state.", "The rest of the states lies in shells that aren't named, such as most elements' outer s, or in no orbital, as between the atoms. Most metals' empty p shells aren't projected on, so their neighbours' counts and shares take in part of that weight.", "The d shell of Gd is wide enough to take in part of the neighbours' states, so its weight in the filled states can be too high.", "These states are calculated without spin–orbit coupling, which would split Gd 4f.", "The remaining notes are on the crystal's structure and ground state.", "The gap in r²SCAN+rVV10 is typically 20 to 30% too narrow, by our tests.", "r²SCAN+rVV10 can choose the wrong magnetic order, or give one to a crystal that really has none."], "caution": "Some of these results are doubtful; see the notes after them.", "structure": {"cell": {"a": 8.377, "b": 9.208, "c": 9.579, "alpha": 98.32, "beta": 90.16, "gamma": 96.03}, "sites": [["K", "2i", 0.0449, 0.3136, 0.3892], ["K", "2i", 0.2932, 0.139, 0.1115], ["K", "2i", 0.3443, 0.7888, 0.3012], ["Gd", "2i", 0.2317, 0.3561, 0.7771], ["H", "2i", 0.1377, 0.857, 0.9731], ["H", "2i", 0.2707, 0.1044, 0.5332], ["H", "2i", 0.2705, 0.7604, 0.9955], ["H", "2i", 0.3751, 0.2415, 0.4987], ["H", "2i", 0.377, 1.0121, 0.7943], ["H", "2i", 0.4265, 0.8846, 0.6869], ["C", "2i", 0.0342, 0.4588, 0.0566], ["C", "2i", 0.0343, 0.9227, 0.322], ["C", "2i", 0.0703, 0.0238, 0.7906], ["C", "2i", 0.3248, 0.6143, 0.6002], ["C", "2i", 0.4706, 0.5772, 0.0002], ["C", "2i", 0.4928, 0.5789, 0.6493], ["O", "2i", -0.0018, 0.7906, 0.3433], ["O", "2i", 0.0126, 0.5087, 0.8194], ["O", "2i", 0.0263, 0.9039, 0.8311], ["O", "2i", 0.1304, 0.3668, 0.0162], ["O", "2i", 0.146, 0.0111, 0.3791], ["O", "2i", 0.1954, 0.1088, 0.8326], ["O", "2i", 0.2128, 0.5094, 0.5967], ["O", "2i", 0.2127, 0.838, 0.0456], ["O", "2i", 0.3091, 0.7389, 0.5703], ["O", "2i", 0.3375, 0.1912, 0.5791], ["O", "2i", 0.3497, 0.5846, 0.9254], ["O", "2i", 0.3891, 0.327, 0.3536], ["O", "2i", 0.4521, 0.3151, 0.9246], ["O", "2i", 0.47, 0.9636, 0.7607], ["O", "2i", 0.4942, 0.4548, 0.6894]], "relaxed_in": "r²SCAN+rVV10", "starting_structure": "a calculated one from the Materials Project"}, "values": {"filled_shells": {"K 3p": {"electrons_per_atom": 6.0, "centre_eV": -11.11, "lower_mark_eV": -11.3, "upper_mark_eV": -10.8}, "Gd 5d": {"electrons_per_atom": 1.2, "centre_eV": -3.98, "lower_mark_eV": -7.3, "upper_mark_eV": -0.8}, "Gd 4f": {"electrons_per_atom": 7.0, "centre_eV": -2.4, "lower_mark_eV": -2.6, "upper_mark_eV": -2.0}, "H 1s": {"electrons_per_atom": 0.4, "centre_eV": -6.66, "lower_mark_eV": -7.7, "upper_mark_eV": -3.8}, "C 2p": {"electrons_per_atom": 1.9, "centre_eV": -6.23, "lower_mark_eV": -10.4, "upper_mark_eV": -2.7}, "O 2p": {"electrons_per_atom": 4.8, "centre_eV": -3.17, "lower_mark_eV": -6.9, "upper_mark_eV": -0.6}}, "shares_within_0.3_eV_of_the_valence_band_top_percent": {"O 2p": 84, "C 2p": 7, "Gd 5d": 1, "the rest": 8}, "shares_within_0.3_eV_of_the_conduction_band_bottom_percent": {"C 2p": 47, "O 2p": 47, "Gd 4f": 1, "Gd 5d": 1, "the rest": 4}, "shares_of_the_highest_filled_state_percent": {"O 2p": 81, "C 2p": 9, "the rest": 9}, "shares_of_the_lowest_empty_state_percent": {"O 2p": 47, "C 2p": 47, "Gd 4f": 1, "Gd 5d": 1, "the rest": 5}, "other_spins_edge_below_the_valence_band_top_eV": 0.0, "other_spins_edge_above_the_conduction_band_bottom_eV": 0.01, "top_and_bottom_have_opposite_spins": true}, "ground_state": {"method": "r²SCAN+rVV10", "program": "our DFT code", "energy_above_hull_meV_per_atom": 50, "magnetic_order": "ferromagnetic", "kind_of_order_is_decided_in_this_method": false}, "notes_on_the_results": {"notes": ["What a shell has below the lowest energy that is counted, as in the 2s bands of N, O and F, is left out, so its count can be short. That limit may run through a band here, so the marks and centres of C 2p may depend on it.", "The highest energy at which K 3p holds most of the states is −10.89 eV, and the next band begins 0.10 eV above that.", "The remaining notes are on the crystal's structure and ground state.", "The magnetic order is undecided, since the lowest states are too close to rank with confidence."]}, "run_times": {"this_property": ["Our DFT code, r²SCAN+rVV10 single point with density of states (62 atoms, 3×3×3 k-mesh, 252-point k-mesh for the density of states, spin-polarised): 8.0 min on 16 vCPUs (AMD EPYC)."]}}